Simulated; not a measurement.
{"formula": "La2CuZnAl6", "space_group": "P4mm", "property": "orbital make-up of the electronic states", "method": {"name": "r²SCAN, with Löwdin's projections of the states", "program": "our DFT code", "known_error": "In our tests on 61 crystals, our DFT code and VASP agreed within 0.05 eV on a centre and 1 point on a share nine times in ten, but another choice of orbitals often changes a share by 10 to 60% of itself, and typically moves a centre by 0.1 eV, or by 0.3 for an early metal's d and 0.7 for a metal's p."}, "notes": ["Our DFT code projects the states on free atoms' orbitals, made orthogonal by Löwdin's method, and our own script averages over energy, so counts and shares are approximate.", "A shell's centre is the mean energy of the middle 80% of its filled states, over all its element's atoms, and its marks are the means around their 10% and 90% points. Its count includes its share of the bonds, so a formally empty shell has one too.", "In our tests against measurement (in arXiv:1505.05245 and arXiv:2007.11150), r²SCAN put the d states of Zn and Cd 1.6 to 3.2 eV too high.", "Energies are from the Fermi level, and states are counted down to −12 eV, or −17 for La 5d, Zn 3d and Al 3p. A shell may have gaps between its marks, so its centre is a mean and needn't be a level. Weight in a distant band can pull a mark far out, and the centre too.", "Densities of states are of both spins, and are converged to about 5%, except beside narrow peaks and in dips. Those at the Fermi level are averaged over about 0.1 eV, so beside a steep edge they take in its tail.", "The rest of the states lies in shells that aren't named, such as most elements' outer s, or in no orbital, as between the atoms. Most metals' empty p shells aren't projected on, so their neighbours' counts and shares take in part of that weight.", "The d shell of La is wide enough to take in part of the neighbours' states, so its weight in the filled states and at the Fermi level can be too high.", "The f shell of La is empty in the free atom, so its count is mixed in from other states, and its weight in the filled states and at the Fermi level depends much on the projection."], "values": {"filled_shells": {"La 5d": {"electrons_per_atom": 2.4, "centre_eV": -2.3, "lower_mark_eV": -6.1, "upper_mark_eV": -0.6}, "La 4f": {"electrons_per_atom": 0.1, "centre_eV": -1.76, "lower_mark_eV": -4.6, "upper_mark_eV": -0.3}, "Cu 3d": {"electrons_per_atom": 9.7, "centre_eV": -3.76, "lower_mark_eV": -4.3, "upper_mark_eV": -2.9}, "Zn 3d": {"electrons_per_atom": 9.9, "centre_eV": -7.9, "lower_mark_eV": -8.1, "upper_mark_eV": -7.7}, "Al 3p": {"electrons_per_atom": 2.2, "centre_eV": -3.11, "lower_mark_eV": -7.1, "upper_mark_eV": -0.9}}, "states_at_the_fermi_level_per_eV_per_atom": 0.19, "mean_states_per_eV_per_atom_in_ranges_from_the_fermi_level": {"−1.5 to 0 eV": 0.4, "−0.3 to 0 eV": 0.19, "0 to 0.3 eV": 0.26, "0 to 1.5 eV": 0.44}, "shares_at_the_fermi_level_percent": {"Al 3p": 43, "La 5d": 32, "La 4f": 6, "Cu 3d": 2, "the rest": 16}, "states_at_the_fermi_level_per_eV_per_atom_of_its_element": {"La 5d": 0.31, "La 4f": 0.062, "Cu 3d": 0.04, "Zn 3d": 0.008, "Al 3p": 0.14}}, "structure": {"cell": {"a": 4.296, "c": 10.793}, "sites": [["La", "1a", 0, 0, 0], ["La", "1b", 0.5, 0.5, 0.4976], ["Cu", "1a", 0, 0, 0.3681], ["Zn", "1b", 0.5, 0.5, 0.8746], ["Al", "1a", 0, 0, 0.5924], ["Al", "1b", 0.5, 0.5, 0.1045], ["Al", "2c", 0.5, 0, 0.2536], ["Al", "2c", 0.5, 0, 0.7442]], "relaxed_in": "r²SCAN", "starting_structure": "a guess, made by putting other elements into another crystal's structure, and relaxing or resizing it with learned potentials"}, "ground_state": {"method": "r²SCAN", "program": "our DFT code", "energy_above_hull_meV_per_atom": 0, "magnetic_order": "none"}, "notes_on_the_results": {"notes": ["Within 1.5 eV of the Fermi level the density of states, per eV and atom and averaged over about 0.1 eV, is highest (0.73) at the lower end of that range. Within 1.5 eV of the Fermi level it is lowest (0.19) at −0.05 eV."]}, "run_times": {"this_property": ["Our DFT code, r²SCAN single point with density of states (10 atoms, 256 k-points, 1,350-point k-mesh for the density of states): 20 s on 16 vCPUs (AMD EPYC)."]}}